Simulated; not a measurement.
{"formula": "Mg2MnNbO6", "space_group": "P1", "property": "band gap and magnetic moments under pressure", "method": {"name": "r²SCAN+U (U = 1.7 eV on Mn), from cells of slightly less and more volume with the shape and atoms relaxed, at 0 K", "program": "dft", "known_error": "In our tests of r²SCAN on nine mostly stiff crystals without moments, the gap's dE/d ln V was on average 1.0 eV from the measured one and its dE/dP 7 meV per GPa, though a soft crystal's error per GPa can be many times that, and those tests say nothing of a magnet's slopes."}, "notes": ["The remaining notes are on the crystal's structure and ground state.", "In our tests on oxides, the gap in r²SCAN with a U missed measured ones by 0.5 eV on average, and was about as often too wide as too narrow.", "r²SCAN+U can choose the wrong magnetic order, or give one to a crystal that really has none."], "structure": {"cell": {"a": 5.053, "b": 5.159, "c": 5.419, "alpha": 62.55, "beta": 89.64, "gamma": 61.61}, "sites": [["Mg", "1a", 0, 0, 0], ["Mg", "1a", 0.5013, 0.0086, 0.4863], ["Mn", "1a", 0.7852, 0.4325, 0.3635], ["Nb", "1a", 0.2866, 0.4274, 0.8632], ["O", "1a", 0.0676, 0.5264, 0.1635], ["O", "1a", 0.2127, 0.8783, 0.6967], ["O", "1a", 0.3905, 0.9503, 0.156], ["O", "1a", 0.5785, 0.2543, 0.6592], ["O", "1a", 0.6883, 0.2482, 0.1701], ["O", "1a", 0.9133, 0.5272, 0.6502]], "relaxed_in": "r²SCAN+U (U = 1.7 eV on Mn)", "starting_structure": "a calculated one from the Alexandria database"}, "values": {"gap_slope_with_pressure_meV_per_GPa": -17.5, "gap_slope_with_log_volume_eV": 2.85, "least_direct_gap_slope_with_log_volume_eV": 2.85, "log_moment_slope_with_log_volume": 0.25, "hydrostatic_bulk_modulus_GPa": 163}, "ground_state": {"method": "r²SCAN+U", "program": "dft", "energy_above_hull_meV_per_atom": 48, "band_gap_eV": 1.49, "magnetic_order": "antiferromagnetic"}, "notes_on_the_results": {"notes": ["With 2% less and more volume (steps of 0.02 in ln V), and the shape and atoms relaxed, in the same magnetic order, the pressure changes by +3.44 and −3.09 GPa, which is a bulk modulus of 163 GPa. Each 1% of volume changes a by 0.23%, b by 0.33% and c by 0.27%, and the angles too.", "The r²SCAN+U gap changes by −57 meV when squeezed and by +57 meV when stretched, so dE/d ln V is 2.85 eV and dE/dP is −17.5 meV per GPa.", "The gap stays direct, so the least direct gap has nearly the same slope.", "The integral of the spin density's size, which is 0.42 μB per atom, changes by −0.50% when squeezed and by +0.51% when stretched, so d ln m/d ln V is 0.25."]}, "run_times": {"this_property": ["r²SCAN+U relaxation in a fixed cell, 9 runs (20 atoms, 192 k-points, spin-polarised): from 74 s (4 steps) to 2.8 min (6 steps) on 16 vCPUs (AMD EPYC), summing to 20 min.", "r²SCAN+U single point with band energies, 3 runs (20 atoms, 192 k-points, spin-polarised): from 47 s (bands at 94 k-points) to 51 s (bands at 88 k-points) on 16 vCPUs (AMD EPYC), summing to 2.5 min.", "Together these used 5.9 vCPU-hours."]}}